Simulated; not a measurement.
{"material": "amorphous C₅₇H₂₅Si₁₈ at 2.700 g/cm³", "family": "covalent amorphous films", "design": {"base": "C", "second": "H", "second_percent": 25, "third": "Si", "third_percent": 18, "fourth": null, "fourth_percent": 0, "packing": 105}, "nominal_atomic_percent": {"C": 57.0, "H": 25.0, "Si": 18.0}, "method": "One cell of this glass, which learned potentials quenched from the melt and DFT then relaxed. One cell's values scatter about the glass's. Springs hindered gas molecules from forming while it was hot, and where there is Si they also hinder any O from bonding to C or H. The density is an input. So fast a quench leaves far more dangling bonds than a real film has, and the composition may really crystallise or unmix. VASP then calculated the cells in r²SCAN+rVV10 at one k-point, without spin. A learned potential proposes how the ions follow a strain or a field, and directions in which it slides are pinned. That can leave one cell's modulus a fifth too high. The moduli are Voigt's averages, an upper bound. Neighbours are counted within 0.4 Å of the sum of their covalent radii but not across four-membered rings, and their means are over the atoms other than hydrogen. The mean bond length averages each kind of bond's median, and leaves out bonds to hydrogen. The formation energy is from the elements' crystals and molecules, with no correction. The electrons' responses are plain r²SCAN's. The spectrum is of independent electrons on a finer mesh, with the empty bands raised by HSE06's shift. The index is at 633 nm, from ε∞ in a finite field, with that spectrum's dispersion.", "check_against_measurements": {"summary": "Against measurements on deposited films, at their measured densities, this method's mean error, and its root-mean-square error in a change, were: Young's modulus 15% high and 31% (9 cases, and 4 with no value); index 31% high and 76% (10 cases, and 7 with no value); dielectric constant κ 4% low and 23% (13 cases, and 1 with no value). Over amorphous materials of all sorts, they were 1% high and 2% for 50 bond lengths, and 1% high and 13% for 53 coordination numbers. The index did no better than predicting no change. No formation energy or thermal conductivity was compared.", "properties": {"Young's modulus": {"bar": "missed, with an error in a change of 31%, against a bar of 22% and 143% for predicting no change", "least_change_taken_as_resolved": "37%"}, "dielectric constant κ": {"bar": "missed, with an error in a change of 23%, against a bar of 15% and 40% for predicting no change", "least_change_taken_as_resolved": "27%"}, "mean bond length": {"bar": "missed, with an error in a change of 2.7% among films, against a bar of 2% and 22% for predicting no change", "least_change_taken_as_resolved": "4%"}, "mean coordination number": {"bar": "missed, with an error in a change of 13% (15% among films), against a bar of 10% and 69% for predicting no change", "least_change_taken_as_resolved": "17%"}}, "failed": {"refractive index": "an error in a change of 76%, against a bar of 3.5% and 18% for predicting no change"}}, "atoms_in_the_cell": {"C": 69, "H": 30, "Si": 22}, "density_g_per_cm3": 2.7, "youngs_modulus_gpa": 310.643, "mean_coordination": 3.758, "mean_bond_length_angstrom": 1.714, "formation_energy_ev_per_atom": 0.313, "pressure_gpa": 14.064, "bulk_modulus_gpa": 204.505, "shear_modulus_gpa": 124.573, "electronic_dielectric_constant": 9.602, "hse06_gap_between_levels_at_gamma_ev": 1.145, "failures": [], "structure_from_the_learned_potential": {"cubic_cell_side_angstrom": 9.684, "positions_angstrom": {"C": [[0.169, 5.377, 8.922], [6.802, 1.059, 0.033], [1.257, 2.596, 6.695], [3.406, 3.55, 7.334], [7.467, 4.213, 2.566], [6.384, 9.648, 5.78], [4.483, 7.245, 9.318], [0.848, 1.427, 5.8], [8.225, 2.118, 1.597], [7.721, 7.024, 6.685], [2.734, 5.859, 1.525], [4.787, 4.768, 8.871], [2.235, 3.959, 3.182], [6.01, 3.744, 3.036], [5.683, 7.207, 0.353], [4.76, 4.584, 3.453], [2.664, 8.437, 8.125], [4.515, 9.358, 4.056], [8.037, 3.189, 7.59], [7.532, 3.339, 1.359], [7.933, 7.235, 2.315], [7.089, 2.257, 6.822], [1.324, 0.131, 6.449], [5.086, 2.036, 4.651], [3.051, 9.678, 3.898], [8.267, 1.138, 0.451], [8.96, 7.746, 7.085], [0.468, 5.632, 5.727], [1.151, 3.27, 3.996], [3.941, 8.449, 8.894], [5.123, 0.604, 5.124], [3.61, 3.617, 3.479], [1.313, 1.755, 4.297], [6.564, 3.494, 0.351], [4.223, 1.128, 8.534], [6.283, 4.826, 5.857], [2.625, 5.582, 0.008], [7.233, 0.752, 6.803], [6.095, 2.259, 9.531], [1.491, 6.812, 5.854], [6.013, 9.561, 9.674], [2.308, 0.02, 7.406], [9.098, 8.297, 8.436], [5.666, 8.423, 6.4], [1.446, 6.134, 8.873], [4.727, 9.603, 9.062], [7.662, 8.384, 1.431], [3.136, 4.662, 6.419], [1.857, 4.813, 2.172], [9.357, 8.788, 4.326], [5.814, 4.697, 0.086], [3.813, 2.381, 3.978], [2.599, 2.419, 7.297], [3.882, 5.98, 8.863], [6.054, 5.879, 0.876], [2.784, 1.425, 4.358], [4.875, 2.317, 8.834], [2.284, 9.36, 2.625], [9.57, 1.648, 9.394], [9.379, 5.382, 0.686], [3.028, 1.193, 7.799], [6.462, 8.345, 0.559], [2.735, 0.498, 1.426], [6.439, 7.466, 7.263], [0.474, 4.453, 1.66], [2.263, 1.94, 1.25], [9.219, 5.728, 4.477], [4.394, 3.55, 8.314], [6.296, 2.572, 3.934]], "H": [[5.793, 6.636, 7.525], [6.672, 7.967, 8.187], [2.925, 5.503, 4.247], [2.993, 1.358, 5.431], [6.332, 4.919, 6.938], [3.826, 0.534, 1.441], [0.651, 0.871, 9.234], [9.446, 1.381, 5.75], [2.915, 2.58, 1.81], [8.566, 3.547, 5.107], [2.56, 4.493, 9.612], [8.796, 9.34, 8.499], [2.492, 9.642, 0.52], [2.477, 2.21, 0.206], [4.894, 8.843, 7.038], [0.073, 6.379, 0.965], [8.425, 7.75, 9.104], [7.388, 9.243, 2.097], [4.409, 0.58, 5.951], [6.092, 2.464, 7.202], [7.645, 3.496, 8.556], [5.578, 3.32, 2.132], [6.981, 0.371, 7.781], [5.035, 9.445, 3.099], [8.277, 0.47, 6.674], [2.543, 9.125, 4.71], [4.961, 2.621, 5.59], [8.779, 1.834, 4.105], [8.11, 4.156, 7.06], [0.481, 4.224, 8.712]], "Si": [[4.595, 5.235, 5.244], [9.464, 7.22, 3.352], [4.625, 6.018, 2.254], [9.242, 4.224, 3.375], [7.725, 5.676, 1.512], [7.607, 1.472, 3.27], [1.511, 4.121, 5.661], [9.103, 5.927, 7.282], [4.735, 7.687, 4.948], [9.24, 9.339, 1.124], [7.461, 6.091, 5.115], [0.582, 0.287, 3.186], [7.12, 3.284, 5.356], [2.594, 6.445, 7.38], [1.922, 7.485, 2.346], [0.476, 8.354, 5.898], [2.644, 6.931, 4.466], [6.463, 7.238, 3.472], [0.478, 2.556, 1.284], [7.486, 9.144, 4.338], [0.018, 2.72, 8.008], [1.121, 7.987, 9.217]]}}, "structure_relaxed_by_dft": {"cubic_cell_side_angstrom": 9.684, "positions_angstrom": {"C": [[0.193, 5.35, 8.909], [6.821, 1.06, 0.04], [1.305, 2.625, 6.671], [3.443, 3.568, 7.325], [7.458, 4.192, 2.572], [6.382, 9.635, 5.776], [4.494, 7.256, 9.315], [0.834, 1.453, 5.805], [8.271, 2.096, 1.604], [7.695, 7.002, 6.694], [2.754, 5.872, 1.525], [4.841, 4.791, 8.841], [2.222, 3.978, 3.169], [5.984, 3.713, 3.02], [5.699, 7.212, 0.351], [4.757, 4.563, 3.464], [2.653, 8.469, 8.151], [4.51, 9.372, 4.067], [8.041, 3.159, 7.534], [7.545, 3.333, 1.361], [7.915, 7.214, 2.339], [7.098, 2.211, 6.798], [1.314, 0.155, 6.467], [5.076, 2.045, 4.66], [3.04, 0.003, 3.918], [8.303, 1.142, 0.438], [8.939, 7.731, 7.083], [0.473, 5.645, 5.722], [1.133, 3.269, 3.974], [3.932, 8.463, 8.916], [5.12, 0.613, 5.145], [3.589, 3.621, 3.497], [1.288, 1.762, 4.289], [6.615, 3.498, 0.337], [4.237, 1.137, 8.542], [6.329, 4.783, 5.85], [2.655, 5.59, 0.003], [7.241, 0.712, 6.808], [6.132, 2.259, 9.516], [1.49, 6.842, 5.856], [6.017, 9.562, 0.018], [2.295, 0.048, 7.431], [9.069, 8.233, 8.458], [5.641, 8.427, 6.423], [1.47, 6.131, 8.872], [4.728, 9.613, 9.09], [7.692, 8.374, 1.431], [3.182, 4.683, 6.397], [1.856, 4.834, 2.165], [9.328, 8.786, 4.332], [5.841, 4.707, 0.072], [3.79, 2.386, 3.991], [2.633, 2.437, 7.293], [3.908, 5.99, 8.847], [6.055, 5.878, 0.884], [2.762, 1.426, 4.374], [4.896, 2.326, 8.831], [2.275, 9.372, 2.639], [9.579, 1.669, 9.358], [9.386, 5.416, 0.664], [3.037, 1.214, 7.811], [6.476, 8.346, 0.577], [2.719, 0.537, 1.452], [6.417, 7.46, 7.278], [0.464, 4.506, 1.647], [2.221, 1.974, 1.266], [9.207, 5.742, 4.486], [4.433, 3.558, 8.297], [6.28, 2.552, 3.918]], "H": [[5.775, 6.62, 7.528], [6.66, 7.963, 8.198], [2.927, 5.534, 4.248], [2.962, 1.347, 5.443], [6.397, 4.889, 6.931], [3.813, 0.604, 1.484], [0.678, 0.904, 9.239], [9.422, 1.431, 5.77], [2.884, 2.629, 1.801], [8.591, 3.492, 5.091], [2.583, 4.496, 9.605], [8.672, 9.247, 8.57], [2.484, 0.0, 0.539], [2.399, 2.218, 0.202], [4.918, 8.89, 7.08], [0.051, 6.422, 0.942], [8.449, 7.611, 9.121], [7.415, 9.227, 2.106], [4.412, 0.594, 5.976], [6.101, 2.43, 7.161], [7.689, 3.459, 8.519], [5.551, 3.292, 2.114], [6.979, 0.346, 7.793], [5.024, 9.467, 3.103], [8.284, 0.411, 6.682], [2.534, 9.119, 4.719], [4.956, 2.64, 5.59], [8.741, 1.797, 4.117], [8.114, 4.14, 7.031], [0.497, 4.249, 8.72]], "Si": [[4.652, 5.237, 5.248], [9.453, 7.218, 3.355], [4.651, 5.973, 2.253], [9.228, 4.228, 3.388], [7.732, 5.673, 1.51], [7.584, 1.441, 3.262], [1.551, 4.155, 5.628], [9.108, 5.921, 7.279], [4.696, 7.685, 4.995], [9.251, 9.313, 1.097], [7.453, 6.086, 5.123], [0.559, 0.281, 3.197], [7.138, 3.25, 5.332], [2.597, 6.456, 7.368], [1.894, 7.506, 2.337], [0.453, 8.361, 5.912], [2.627, 6.949, 4.454], [6.418, 7.215, 3.48], [0.455, 2.637, 1.234], [7.455, 9.104, 4.32], [0.006, 2.656, 7.91], [1.105, 7.995, 9.214]]}}, "run_times": ["melt and quenches on learned NEPs in LAMMPS, and an anneal on PET-MAD-S 1.6, 6 runs (118 to 121 atoms): 6,045 to 7,717 s each on 4 vCPUs (AMD EPYC).", "r²SCAN+rVV10 relaxation in VASP, 6 runs (118 to 121 atoms): 405 to 2,066 s each on 16 vCPUs (AMD EPYC, Intel Xeon).", "r²SCAN response to a field in VASP, 3 runs (119 to 121 atoms): 553 to 1,237 s each on 16 vCPUs (AMD EPYC, Intel Xeon).", "r²SCAN+rVV10 force constants in VASP, 3 runs (119 to 121 atoms): 579 to 764 s each on 16 vCPUs (AMD EPYC).", "r²SCAN+rVV10 elastic constants in VASP, 6 runs (118 to 121 atoms): 605 to 1,019 s each on 16 vCPUs (AMD EPYC, Intel Xeon).", "HSE06 levels in VASP, 4 runs (119 to 121 atoms): 59 to 83 s each on 16 vCPUs (AMD EPYC).", "r²SCAN optical spectrum in VASP, 4 runs (119 to 121 atoms): 177 to 367 s each on 16 vCPUs (AMD EPYC, Intel Xeon).", "r²SCAN response to a field in VASP, with no result: 57 s on 16 vCPUs (AMD EPYC)."]}